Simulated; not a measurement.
{"formula": "Bi2ZnO4", "space_group": "C2/m", "property": "large polarons", "method": {"name": "r²SCAN+rVV10, by Fröhlich's model and Feynman's solution of it, from the band masses, the Born charges and the vibrations at Γ, with the response to a field in r²SCAN", "program": "dft", "known_error": "In our tests on six simple semiconductors and halides, the electrons' coupling lay within 20% of the value that follows from measurements in five (listed by Devreese, arXiv:cond-mat/0004497) and was half of it in CuCl (whose measured phonon we took from memory), and holes, edges of d or f bands and compounds of Pb, Bi or Po weren't tested."}, "notes": ["Spin–orbit coupling is left out. Where an edge is made of the levels of Bi, other than s levels, it can change that carrier's mass severalfold, and the other values change with the mass.", "Masses are in electron masses, at the polar phonons' energy from each band edge, and α is the Fröhlich coupling. The model leaves out short-range forces, which can trap a carrier whatever its α.", "Here k is in the reciprocal vectors of the cell that is given.", "The remaining notes are on the crystal's structure and ground state.", "The gap of an oxide of Zn, Cd, In or tetravalent Sn in r²SCAN+rVV10 is often half the real one.", "With spin–orbit coupling a gap in r²SCAN+rVV10 is usually too narrow, so it needn't be nearer the real one than the gap without."], "caution": "Some of these results are doubtful; see the notes after them.", "values": {"electron_frohlich_coupling": 2.28, "electron_polaron_binding_meV": 101, "electron_polaron_mass_m_e": 0.83, "hole_frohlich_coupling": 3.6, "hole_polaron_binding_meV": 162, "hole_polaron_mass_m_e": 3.1, "mean_longitudinal_polar_phonon_meV": 44}, "structure": {"cell": {"a": 10.201, "b": 3.371, "c": 13.038, "beta": 112.34}, "sites": [["Bi", "4i", 0.2123, 0, 0.3657], ["Bi", "4i", 0.3422, 0, 0.1346], ["Zn", "2a", 0, 0, 0], ["Zn", "2c", 0, 0, 0.5], ["O", "4i", 0.0098, 0, 0.8529], ["O", "4i", 0.1547, 0, 0.6522], ["O", "4i", 0.3411, 0, 0.9696], ["O", "4i", 0.3744, 0, 0.53]], "relaxed_in": "r²SCAN+rVV10", "starting_structure": "a guess, made by putting other elements into a structure that a learned potential had relaxed, and scaling its cell"}, "ground_state": {"method": "r²SCAN+rVV10", "program": "dft", "energy_above_hull_meV_per_atom": 84, "magnetic_order": "none"}, "notes_on_the_results": {"notes": ["ε∞ is 5.48 and ε₀ is too large to be sure of, and 1/ε∞ − 1/ε₀, as a mean over directions, is 0.165. The longitudinal polar modes that screen most lie between 26 and 71 meV.", "Electrons, at a point near k = (0.75, 0, −0.4): the conductivity mass is 0.51, and α uses ⟨√m⟩² = 0.55. Summed over the polar modes, α is 2.28, and with a mean phonon of 43 meV the length √(ħ/2mω) is 12.8 Å. The polaron is bound by 101 meV, and its mass is 0.83. By direction and band, the masses run from about 0.34 to 1.1 or more, so one mass stands for them only roughly.", "Holes, at the zone-boundary point k = (1, 0, 0): the conductivity mass is 1.2, and α uses ⟨√m⟩² = 1.4. Summed over the polar modes, α is 3.60, and with a mean phonon of 43 meV the length √(ħ/2mω) is 8.1 Å. The polaron is bound by 162 meV, and its mass is 3.1. With the band's anisotropy, the coupling is taken to add to the polaron's mass as α = 3.96 would in a round band. By direction and band, the masses run from about 0.89 to 3.6 or more, so one mass stands for them only roughly.", "The lowest vibration at Γ, at 8i cm⁻¹, is too near zero to tell whether the crystal would distort.", "The remaining notes are on the crystal's structure and ground state.", "The crystal's relaxation moved far from the starting structure.", "Another structure of this formula, one built by analogy with a form of ZnSb₂O₄, in space group P4_2/mbc, lies 30 meV per atom below the crystal."]}, "run_times": {"this_property": ["r²SCAN+rVV10 finite-difference Γ-point phonons with their ground state (14 atoms, 80 k-points): 1.8 min on 16 vCPUs (AMD EPYC).", "r²SCAN DFPT permittivity and Born charges with their ground state (14 atoms, 80 k-points, further k-points of its own for the field's response): 23 s on 16 vCPUs (AMD EPYC).", "r²SCAN+rVV10 single point with band energies, 2 runs (14 atoms, 64 k-points): 14 s (bands at 197 k-points) and 17 s (bands at 105 k-points) on 16 vCPUs (AMD EPYC).", "r²SCAN+rVV10 single point with band energies (14 atoms, 64 k-points, bands at 1 k-point): 9 s on 4 vCPUs (AMD EPYC).", "Together these used 44 vCPU-minutes."]}}